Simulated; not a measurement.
{"formula": "K2Si2O5", "space_group": "Cc", "property": "relaxed structure and ground state", "method": {"name": "LDA", "program": "dft", "in_general": "The crystal is relaxed with density functional theory in a plane-wave PAW code, using LDA, the local density approximation, with spin. DFT starts from a learned potential's guess (PET-MAD or PET-OMat) where that lies near the starting structure, and from the starting structure too where the guess goes far. A few collinear magnetic orders are tried wherever a moment survives, and the relaxation keeps the starting symmetry unless such an order lowers it. All this is at 0 K, for perfectly ordered crystals, without zero-point energy, spin–orbit coupling, a Hubbard U or long-range dispersion forces.", "caveats": ["Its PAW files were made for PBE, and in tests two programs' LDA formation energies typically differed by 0.01 eV per atom, and by 0.02 in oxides."]}, "structure": {"cell": {"a": 16.245, "b": 11.053, "c": 9.816, "beta": 116.59}, "sites": [["K", "4a", 0, 0.0164, 0], ["K", "4a", 0.0259, 0.2336, 0.7653], ["K", "4a", 0.0678, 0.4723, 0.9394], ["K", "4a", 0.161, 0.2205, 0.6014], ["K", "4a", 0.3167, 0.2293, -0.0006], ["K", "4a", 0.3664, 0.2407, 0.4103], ["Si", "4a", 0.1071, 0.2736, 0.2169], ["Si", "4a", 0.2032, 0.0271, 0.3561], ["Si", "4a", 0.2243, 0.4784, 0.8], ["Si", "4a", 0.3319, 0.0164, 0.7041], ["Si", "4a", 0.3453, 0.4839, 0.6418], ["Si", "4a", 0.4498, 0.2532, 0.8062], ["O", "4a", 0.0448, 0.3014, 0.3082], ["O", "4a", 0.0473, 0.2428, 0.0446], ["O", "4a", 0.1206, 0.0564, 0.7573], ["O", "4a", 0.1678, 0.3712, 0.8215], ["O", "4a", 0.166, 0.3974, 0.2362], ["O", "4a", 0.1845, 0.1739, 0.325], ["O", "4a", 0.2379, 0.0115, 0.5407], ["O", "4a", 0.2574, 0.4372, 0.6697], ["O", "4a", 0.296, 0.0046, 0.836], ["O", "4a", 0.3148, 0.4834, 0.4575], ["O", "4a", 0.3662, 0.1575, 0.7119], ["O", "4a", 0.3832, 0.3919, 0.2215], ["O", "4a", 0.4054, 0.084, 0.2288], ["O", "4a", 0.422, 0.374, 0.697], ["O", "4a", 0.4675, 0.2788, 0.974]], "relaxed_in": "LDA", "starting_structure": "a measured one from the Crystallography Open Database", "before_relaxation": {"space_group": "Cc", "cell": {"a": 16.322, "b": 11.243, "c": 9.919, "beta": 115.97}, "sites": [["K", "4a", 0, 0.0149, 0], ["K", "4a", 0.0161, 0.2396, 0.7638], ["K", "4a", 0.0547, 0.4792, 0.95], ["K", "4a", 0.1553, 0.2254, 0.6055], ["K", "4a", 0.3037, 0.2333, 0.0013], ["K", "4a", 0.3578, 0.2432, 0.4129], ["Si", "4a", 0.1009, 0.27, 0.2184], ["Si", "4a", 0.1951, 0.0246, 0.3571], ["Si", "4a", 0.2157, 0.486, 0.8062], ["Si", "4a", 0.3231, 0.0186, 0.7031], ["Si", "4a", 0.3374, 0.4822, 0.6475], ["Si", "4a", 0.4413, 0.2522, 0.8048], ["O", "4a", 0.0373, 0.2969, 0.3052], ["O", "4a", 0.0428, 0.2431, 0.0485], ["O", "4a", 0.1147, 0.0592, 0.7687], ["O", "4a", 0.1551, 0.384, 0.8209], ["O", "4a", 0.1637, 0.3885, 0.2445], ["O", "4a", 0.1739, 0.1672, 0.3204], ["O", "4a", 0.2318, 0.0157, 0.5409], ["O", "4a", 0.2513, 0.4411, 0.6821], ["O", "4a", 0.2847, 0.0087, 0.8315], ["O", "4a", 0.3049, 0.4824, 0.4651], ["O", "4a", 0.3608, 0.1557, 0.713], ["O", "4a", 0.3781, 0.3965, 0.2247], ["O", "4a", 0.3949, 0.0816, 0.2278], ["O", "4a", 0.411, 0.3718, 0.6987], ["O", "4a", 0.4587, 0.2742, 0.9705]]}}, "values": {"volume_Å3_per_atom": 14.59, "density_g_per_cm3": 2.71, "formation_energy_eV_per_atom": -2.826, "band_gap_eV": 4.51, "least_direct_gap_eV": 4.51, "magnetic_order": "none"}, "measured": ["Measured at 150 K: a = 16.322 Å, b = 11.243 Å, c = 9.919 Å and β = 115.97° (Acta Crystallographica B, 1998; COD 2003026). The relaxed volume is 3.7% smaller. In the measured cell, the relaxed fractional coordinates put every atom within 0.16 Å of its measured place."], "notes_on_the_results": {"notes": ["Relaxed K₂Si₂O₅: space group Cc, 54 atoms in the primitive cell, 14.59 Å³ per atom, 2.71 g/cm³", "Neighbours: K1 has 7 O at 2.54 to 3.09 Å [4 more O at 3.69 to 3.73 Å]. K2 has 6 O at 2.51 to 2.72 Å [KO₆ octahedron, angles 81 to 106°]. K3 has 6 O at 2.60 to 3.06 Å and 1 K at 3.05 Å [1 more O at 3.38 Å]. K4 and K6 have 8 O at 2.60 to 3.10 Å [1 more O at 3.36 to 3.40 Å]. K5 has 7 O at 2.61 to 3.20 Å [1 more O at 3.36 Å]. Si1, Si2, Si3, Si4, Si5 and Si6 have 4 O at 1.56 to 1.66 Å [SiO₄ tetrahedron, angles 100 to 118°]. O1, O6, O7, O8, O9 and O11 have 2 Si at 1.64 to 1.66 Å (130 to 145° apart) and 2 K at 2.76 to 3.10 Å. O2, O4, O12, O13 and O15 have 1 Si at 1.56 to 1.57 Å and 4 K at 2.57 to 2.82 Å. O3 has 1 Si at 1.56 Å and 3 K (1 at 2.51, 1 at 2.54 and 1 at 2.64 Å). O5 has 2 Si at 1.63 Å (164° apart) and 1 K at 2.75 Å. O10 and O14 have 2 Si at 1.64 to 1.65 Å (137 to 139° apart) and 3 K at 2.85 to 3.20 Å. The shortest Si–Si distance is 3.00 Å and K–Si 3.30 Å.", "Formation energy: −2.826 eV per atom, from bcc K (space group Im-3m), Si (space group Fd-3m) and O₂ molecules.", "Magnetism: no moments survive from a start with parallel spins.", "Band gap (LDA): 4.51 eV, direct, at Γ."]}, "run_times": {"this_calculation": ["The learned potential PET-MAD, first guess at the structure, which DFT may not use (54 atoms): 21 s on 4 vCPUs (AMD EPYC).", "LDA single point, 2 runs (54 atoms): 24 s (12 k-points, spin-polarised) and 28 s (48 k-points) on 16 vCPUs.", "LDA relaxation (54 atoms, 12 k-points, 8 steps): 28 s on 16 vCPUs (AMD EPYC).", "LDA single point with band energies, 2 runs (54 atoms, 12 k-points): 20 s (bands at 5 k-points) and 65 s (bands at 58 k-points) on 16 vCPUs.", "Together these used 45 vCPU-minutes."]}}